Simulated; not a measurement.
{"formula": "LiCu2Ge", "space_group": "Fm-3m", "property": "optical response and colour of a metal", "method": {"name": "r²SCAN", "program": "dft", "known_error": "In our tests on 21 metals, its reflectance near 633 nm missed the measured one by 4 percentage points in the median, but by 19 to 28 in copper, TiN and AuAl₂, and in an earlier test by 38 in VN."}, "notes": ["The spectrum is that of independent particles, without local fields or spin–orbit coupling. The free electrons' damping isn't calculated, but taken as 0.1 eV. The transitions between bands are smeared by 0.1 eV, and their lifetimes, which would smooth peaks and dips, are left out.", "A reflectance is a flat surface's at normal incidence, and the colour is that of its mirror reflection in daylight. They and ε are means over polarisations. The film is free-standing and has that mean ε, and the sunlight is AM1.5G. The sphere is far smaller than the wavelength, and a value for a range is a mean over photon energy. The dip is the lowest clear local minimum from 390 to 750 nm, and its place is only rough.", "r²SCAN puts the filled d bands of Cu too high, so any transitions from them begin too low, in a true metal by some tenths of an eV.", "The lowest plasmon is taken as the first energy at which ε₁ rises through zero with an ε₂ under 2, or under 5 if that zero is sharp. The strongest peak of energy loss can lie far higher."], "caution": "The crystal's structure or ground state is in some doubt; see the notes after the results.", "structure": {"cell": {"a": 5.834}, "sites": [["Li", "4a", 0, 0, 0], ["Cu", "8c", 0.25, 0.25, 0.25], ["Ge", "4b", 0.5, 0.5, 0.5]], "relaxed_in": "r²SCAN", "starting_structure": "a measured one from the Crystallography Open Database"}, "values": {"unscreened_plasma_energy_of_free_electrons_eV": 7.7, "lowest_plasmon_eV": 2.12, "interband_onset_eV": null, "width_of_clear_window_above_plasmon_eV": 0.09, "reflectance_percent": {"450 nm": 40, "550 nm": 12, "633 nm": 80, "650 nm": 84}, "permittivity_at_633_nm": {"ε1": -4.0, "ε2": 1.2}, "dip_in_reflectance": {"wavelength_nm": 570, "reflectance_percent": 7}, "interband_ε2": {"0.5 eV": 24, "0.75 eV": 9.0, "1 eV": 2.8, "1.25 eV": 1.4, "1.5 eV": 0.82, "2 eV": 0.41, "3 eV": 16, "5 eV": 6.3}, "plasmonic_quality_−ε1/ε2_at_633_nm": 3.3, "colour_CIELAB": {"L*": 59, "a*": 49, "b*": -17, "C*": 52}, "sunlight_absorbed_by_an_opaque_piece_percent": 29, "daylight_through_a_10_nm_film_percent": 76, "absorption_of_a_small_sphere_in_water_um2_per_um3": {"400 to 700 nm": 24, "700 to 1350 nm": 1.9}, "mean_interband_ε2_from_800_to_2500_nm": 6.2}, "ground_state": {"method": "r²SCAN", "program": "dft", "energy_above_hull_meV_per_atom": 16, "magnetic_order": "none"}, "notes_on_the_results": {"notes": ["With the transitions between bands, the lowest plasmon lies at 2.12 eV, where the mean ε₁ rises through zero and ε₂, with the free electrons' part, is 1.2.", "Up to 8 eV, the mean ε₂ of the transitions between bands has a local peak of 18 at 3.3 eV. It is already over 1 at 0.3 eV, the lowest energy that is looked at, so no onset is given. But it falls under 1 higher up. Counting only energies below 5 eV, it stays there longest from 1.40 eV, and that stretch ends at 2.21 eV. It stays under 1 from the plasmon up to 2.21 eV, which is a clear window of 0.09 eV, less than the transitions are smeared by.", "Between 0.5 and 5 eV, a small sphere of it in water absorbs with its most prominent peak at 1.98 eV, where its cross-section for each volume is 181 μm² per μm³ and ε is −3.5 + 1.2i. The sphere's plasmon needs ε₁ near −3.5 and a small ε₂.", "The remaining notes are on the crystal's structure and ground state.", "Learned potentials relaxed some other structures of this formula and put them higher, and DFT didn't calculate them, so one may still be lower."]}, "run_times": {"this_property": ["r²SCAN single point with independent-particle optics (4 atoms, 11×11×11 k-mesh, 17 empty bands): 78 s on 4 vCPUs (AMD EPYC)."]}}